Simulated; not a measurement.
{"formula": "CsTlNbBr6", "space_group": "C2/c", "property": "orbital make-up of the electronic states", "method": {"name": "r²SCAN+rVV10, with Löwdin's projections of the states", "program": "our DFT code", "known_error": "In our tests on 61 crystals, our DFT code and VASP agreed within 0.05 eV on a centre and 1 point on a share nine times in ten, but another choice of orbitals often changes a share by 10 to 60% of itself, and typically moves a centre by 0.1 eV, or by 0.3 for an early metal's d and 0.7 for a metal's p."}, "notes": ["Our DFT code projects the states on free atoms' orbitals, made orthogonal by Löwdin's method, and our own script averages over energy, so counts and shares are approximate.", "A shell's centre is the mean energy of the middle 80% of its filled states, over all its element's atoms, and its marks are the means around their 10% and 90% points. Its count includes its share of the bonds, so a formally empty shell has one too.", "Energies are from the valence-band top, and states are counted down to −17 eV. A shell may have gaps between its marks, so its centre is a mean and needn't be a level. Weight in a distant band can pull a mark far out, and the centre too.", "The shares of the highest filled and the lowest empty state are means over any states that are degenerate with them. Those within 0.3 eV can differ, since a flatter band nearby can outweigh that state.", "The rest of the states lies in shells that aren't named, such as most elements' outer s, or in no orbital, as between the atoms. Most metals' empty p shells aren't projected on, so their neighbours' counts and shares take in part of that weight.", "The empty d shell of Cs isn't projected on, so the other atoms' shares take in part of that weight.", "These states are calculated without spin–orbit coupling, which would split Br 4p, Cs 5p and Tl 6p.", "The remaining notes are on the crystal's structure and ground state.", "Without a U, the gap in r²SCAN+rVV10 of a compound with moments on an open d shell can be several times too narrow.", "r²SCAN+rVV10 can choose the wrong magnetic order, or give one to a crystal that really has none."], "caution": "The crystal's structure or ground state is in some doubt; see the notes after the results.", "structure": {"cell": {"a": 8.681, "b": 11.274, "c": 13.771, "beta": 95.61}, "sites": [["Cs", "4a", 0, 0, 0], ["Tl", "4e", 0, 0.2581, 0.25], ["Nb", "4e", 0, 0.6532, 0.25], ["Br", "8f", 0.1561, 0.4882, 0.3448], ["Br", "8f", 0.1783, 0.192, 0.8459], ["Br", "8f", 0.1792, 0.3385, 0.6127]], "relaxed_in": "r²SCAN+rVV10", "starting_structure": "a calculated one from the Alexandria database"}, "values": {"filled_shells": {"Cs 5p": {"electrons_per_atom": 6.0, "centre_eV": -8.56, "lower_mark_eV": -8.6, "upper_mark_eV": -8.4}, "Tl 6s": {"electrons_per_atom": 1.9, "centre_eV": -4.9, "lower_mark_eV": -6.0, "upper_mark_eV": -1.8}, "Tl 6p": {"electrons_per_atom": 0.8, "centre_eV": null, "lower_mark_eV": null, "upper_mark_eV": -1.9}, "Nb 4d": {"electrons_per_atom": 3.6, "centre_eV": null, "lower_mark_eV": null, "upper_mark_eV": -0.1}, "Br 4p": {"electrons_per_atom": 5.4, "centre_eV": -3.14, "lower_mark_eV": -4.7, "upper_mark_eV": -1.9}}, "shares_within_0.3_eV_of_the_valence_band_top_percent": {"Nb 4d": 66, "Br 4p": 27, "Tl 6p": 3, "Tl 6s": 1, "the rest": 3}, "shares_within_0.3_eV_of_the_conduction_band_bottom_percent": {"Nb 4d": 71, "Br 4p": 24, "Tl 6p": 1, "the rest": 3}, "shares_of_the_highest_filled_state_percent": {"Nb 4d": 61, "Br 4p": 33, "Tl 6s": 2, "Tl 6p": 1, "the rest": 3}, "shares_of_the_lowest_empty_state_percent": {"Nb 4d": 73, "Br 4p": 20, "Tl 6p": 3, "the rest": 4}, "other_spins_edge_below_the_valence_band_top_eV": 1.54, "other_spins_edge_above_the_conduction_band_bottom_eV": 0.47, "top_and_bottom_have_opposite_spins": false}, "ground_state": {"method": "r²SCAN+rVV10", "program": "our DFT code", "energy_above_hull_meV_per_atom": 98, "magnetic_order": "ferromagnetic", "kind_of_order_is_decided_in_this_method": false}, "notes_on_the_results": {"notes": ["Part of Tl 6p lies far down, among the s bands, which pull its lower mark down to −15.5 eV, and can pull its centre too, which comes out at −5.47 eV, so neither is given as a value.", "Part of Nb 4d lies far down, among the s bands, which pull its lower mark down to −9.0 eV, and can pull its centre too, which comes out at −3.66 eV, so neither is given as a value.", "The highest energy at which Cs 5p holds most of the states is −8.48 eV, and the next band begins 2.40 eV above that.", "The remaining notes are on the crystal's structure and ground state.", "The crystal's relaxation began in space group P-31c with 18 atoms in the primitive cell, and didn't keep that symmetry.", "The magnetic order is undecided, since the lowest states are too close to rank with confidence."]}, "run_times": {"this_property": ["Our DFT code, r²SCAN+rVV10 single point with density of states (36 atoms, 36 k-points, 140-point k-mesh for the density of states, spin-polarised): 7.1 min on 16 vCPUs (Intel Xeon)."]}}